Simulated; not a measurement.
{"series": "Ions by the loss of SiH3 from Sb(SiH3)ₙ, in the gas", "what_changes": "the number of SiH3 ligands, n", "about": "These values are gathered from the members' own records, and the series may have further members that aren't given here. A pair of members is compared in the methods that have both. The methods disagree on it if two put it in opposite orders, each by more than any stated margin, and it's otherwise too close to tell if one is within that margin. Signs are counted likewise. A percentage is null where the mean size is within the margin. Agreement between methods doesn't show that they're right.", "quantities": [{"quantity": "the threshold at 0 K of dissociative attachment, with the electron on what is lost, in eV", "methods_and_checks": ["A threshold is the least energy that an electron has to bring for the parts at rest, with no barrier or resonance calculated, and a negative one means that the step gives out energy. Single points in PySCF, in a triple-zeta basis with diffuse functions (quadruple zeta for CCSD(T)), on ωB97X-D3(BJ) structures, with a shared spin–orbit shift and, unless the value is vertical, zero-point energy. A member may never have been made. Each ion has the lowest form that any start reached. Other isomers weren't searched for, and may lie lower. Thresholds of attachment aren't checked against measurements."], "members": [{"member": "e⁻ + Sb(SiH3) → Sb + SiH3⁻", "ωB97M-V": 0.8, "PBE0-D3(BJ)": 0.92, "r²SCAN-D4": 0.89, "B2GP-PLYP-D3(BJ)": 0.94, "CCSD(T)": 0.69}, {"member": "e⁻ + Sb(SiH3)2 → Sb(SiH3) + SiH3⁻", "ωB97M-V": 0.95, "PBE0-D3(BJ)": 1.05, "r²SCAN-D4": 0.98, "B2GP-PLYP-D3(BJ)": 1.12, "CCSD(T)": 0.9}, {"member": "e⁻ + Sb(SiH3)3 → Sb(SiH3)2 + SiH3⁻", "ωB97M-V": 1.11, "PBE0-D3(BJ)": 1.22, "r²SCAN-D4": 1.1, "B2GP-PLYP-D3(BJ)": 1.31, "CCSD(T)": 1.12}], "agreement": {"margin": 0.05, "all methods": {"on_each_member's_sign": {"agree": 3, "disagree": 0}, "on_each_pair's_order": {"agree": 3, "disagree": 0}}, "PBE0-D3(BJ) against ωB97M-V": {"on_each_member's_sign": {"agree": 3, "disagree": 0}, "on_each_pair's_order": {"agree": 3, "disagree": 0}, "mean_difference": 0.11, "mean_absolute_difference_as_percent_of_the_mean_size": 11.5, "mean_absolute_difference_in_changes_between_members_as_percent_of_their_mean_size": 6.5}, "r²SCAN-D4 against ωB97M-V": {"on_each_member's_sign": {"agree": 3, "disagree": 0}, "on_each_pair's_order": {"agree": 3, "disagree": 0}, "mean_difference": 0.0367, "mean_absolute_difference_as_percent_of_the_mean_size": 4.5, "mean_absolute_difference_in_changes_between_members_as_percent_of_their_mean_size": 32.3}, "B2GP-PLYP-D3(BJ) against ωB97M-V": {"on_each_member's_sign": {"agree": 3, "disagree": 0}, "on_each_pair's_order": {"agree": 3, "disagree": 0}, "mean_difference": 0.17, "mean_absolute_difference_as_percent_of_the_mean_size": 17.8, "mean_absolute_difference_in_changes_between_members_as_percent_of_their_mean_size": 19.4}, "CCSD(T) against ωB97M-V": {"on_each_member's_sign": {"agree": 3, "disagree": 0}, "on_each_pair's_order": {"agree": 3, "disagree": 0}, "mean_difference": -0.05, "mean_absolute_difference_as_percent_of_the_mean_size": 5.9, "mean_absolute_difference_in_changes_between_members_as_percent_of_their_mean_size": 38.7}}}, {"quantity": "the threshold at 0 K of dissociative ionisation, in eV", "methods_and_checks": ["A threshold is the least energy that an electron has to bring for the parts at rest, with no barrier or resonance calculated, and a negative one means that the step gives out energy. Single points in PySCF, in a triple-zeta basis with diffuse functions (quadruple zeta for CCSD(T)), on ωB97X-D3(BJ) structures, with a shared spin–orbit shift and, unless the value is vertical, zero-point energy. A member may never have been made. Each ion has the lowest form that any start reached. Other isomers weren't searched for, and may lie lower. The check that follows covers only the members that are marked as within it. On 16 measured thresholds of dissociative ionisation (of halomethanes, three hydrides and three carbonyls), ωB97M-V is off by a mean of 0.25 eV (2.1%), which passes the limit of 3% that was set beforehand, as do its trends."], "members": [{"member": "e⁻ + Sb(SiH3) → Sb⁺ + SiH3 + 2 e⁻", "note": "One determinant may give only part of the spin–orbit lowering of the free Sb⁺, so thresholds that produce it may be too high.", "ωB97M-V": 10.83, "PBE0-D3(BJ)": 10.97, "r²SCAN-D4": 11.03, "B2GP-PLYP-D3(BJ)": 10.79, "CCSD(T)": 10.77}, {"member": "e⁻ + Sb(SiH3)2 → Sb(SiH3)⁺ + SiH3 + 2 e⁻", "ωB97M-V": 10.58, "PBE0-D3(BJ)": 10.65, "r²SCAN-D4": 10.64, "B2GP-PLYP-D3(BJ)": 10.56, "CCSD(T)": 10.52}, {"member": "e⁻ + Sb(SiH3)3 → Sb(SiH3)2⁺ + SiH3 + 2 e⁻", "ωB97M-V": 10.52, "PBE0-D3(BJ)": 10.55, "r²SCAN-D4": 10.5, "B2GP-PLYP-D3(BJ)": 10.5, "CCSD(T)": 10.45}], "agreement": {"margin": 0.05, "all methods": {"on_each_member's_sign": {"agree": 3, "disagree": 0}, "on_each_pair's_order": {"agree": 3, "disagree": 0}}, "PBE0-D3(BJ) against ωB97M-V": {"on_each_member's_sign": {"agree": 3, "disagree": 0}, "on_each_pair's_order": {"agree": 3, "disagree": 0}, "mean_difference": 0.08, "mean_absolute_difference_as_percent_of_the_mean_size": 0.8, "mean_absolute_difference_in_changes_between_members_as_percent_of_their_mean_size": 35.5}, "r²SCAN-D4 against ωB97M-V": {"on_each_member's_sign": {"agree": 3, "disagree": 0}, "on_each_pair's_order": {"agree": 3, "disagree": 0}, "mean_difference": 0.08, "mean_absolute_difference_as_percent_of_the_mean_size": 0.9, "mean_absolute_difference_in_changes_between_members_as_percent_of_their_mean_size": 71.0}, "B2GP-PLYP-D3(BJ) against ωB97M-V": {"on_each_member's_sign": {"agree": 3, "disagree": 0}, "on_each_pair's_order": {"agree": 3, "disagree": 0}, "mean_difference": -0.0267, "mean_absolute_difference_as_percent_of_the_mean_size": 0.3, "mean_absolute_difference_in_changes_between_members_as_percent_of_their_mean_size": 6.5}, "CCSD(T) against ωB97M-V": {"on_each_member's_sign": {"agree": 3, "disagree": 0}, "on_each_pair's_order": {"agree": 3, "disagree": 0}, "mean_difference": -0.0633, "mean_absolute_difference_as_percent_of_the_mean_size": 0.6, "mean_absolute_difference_in_changes_between_members_as_percent_of_their_mean_size": 3.2}}}, {"quantity": "the threshold at 0 K of dissociative attachment, with the electron on what remains, in eV", "methods_and_checks": ["A threshold is the least energy that an electron has to bring for the parts at rest, with no barrier or resonance calculated, and a negative one means that the step gives out energy. Single points in PySCF, in a triple-zeta basis with diffuse functions (quadruple zeta for CCSD(T)), on ωB97X-D3(BJ) structures, with a shared spin–orbit shift and, unless the value is vertical, zero-point energy. A member may never have been made. Each ion has the lowest form that any start reached. Other isomers weren't searched for, and may lie lower. Thresholds of attachment aren't checked against measurements."], "members": [{"member": "e⁻ + Sb(SiH3) → Sb⁻ + SiH3", "ωB97M-V": 1.18, "PBE0-D3(BJ)": 1.18, "r²SCAN-D4": 1.08, "B2GP-PLYP-D3(BJ)": 1.22, "CCSD(T)": 1.08}, {"member": "e⁻ + Sb(SiH3)2 → Sb(SiH3)⁻ + SiH3", "ωB97M-V": 0.73, "PBE0-D3(BJ)": 0.73, "r²SCAN-D4": 0.6, "B2GP-PLYP-D3(BJ)": 0.79, "CCSD(T)": 0.64}, {"member": "e⁻ + Sb(SiH3)3 → Sb(SiH3)2⁻ + SiH3", "ωB97M-V": 0.51, "PBE0-D3(BJ)": 0.51, "r²SCAN-D4": 0.35, "B2GP-PLYP-D3(BJ)": 0.57, "CCSD(T)": 0.41}], "agreement": {"margin": 0.05, "all methods": {"on_each_member's_sign": {"agree": 3, "disagree": 0}, "on_each_pair's_order": {"agree": 3, "disagree": 0}}, "PBE0-D3(BJ) against ωB97M-V": {"on_each_member's_sign": {"agree": 3, "disagree": 0}, "on_each_pair's_order": {"agree": 3, "disagree": 0}, "mean_difference": 0.0, "mean_absolute_difference_as_percent_of_the_mean_size": 0.0, "mean_absolute_difference_in_changes_between_members_as_percent_of_their_mean_size": 0.0}, "r²SCAN-D4 against ωB97M-V": {"on_each_member's_sign": {"agree": 3, "disagree": 0}, "on_each_pair's_order": {"agree": 3, "disagree": 0}, "mean_difference": -0.13, "mean_absolute_difference_as_percent_of_the_mean_size": 16.1, "mean_absolute_difference_in_changes_between_members_as_percent_of_their_mean_size": 9.0}, "B2GP-PLYP-D3(BJ) against ωB97M-V": {"on_each_member's_sign": {"agree": 3, "disagree": 0}, "on_each_pair's_order": {"agree": 3, "disagree": 0}, "mean_difference": 0.0533, "mean_absolute_difference_as_percent_of_the_mean_size": 6.6, "mean_absolute_difference_in_changes_between_members_as_percent_of_their_mean_size": 3.0}, "CCSD(T) against ωB97M-V": {"on_each_member's_sign": {"agree": 3, "disagree": 0}, "on_each_pair's_order": {"agree": 3, "disagree": 0}, "mean_difference": -0.0967, "mean_absolute_difference_as_percent_of_the_mean_size": 12.0, "mean_absolute_difference_in_changes_between_members_as_percent_of_their_mean_size": 1.5}}}]}